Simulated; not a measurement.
{"formula": "MnGe2I6", "space_group": "P-31m", "property": "one free layer's structure and bands, and the energy to peel it off the crystal", "method": {"name": "r²SCAN+U+rVV10 (U = 1.7 eV on Mn), with HSE06 for the gap that is marked so", "program": "dft", "known_error": "Layers with moments or a Hubbard U are all but untested against measurement, and in our tests of r²SCAN+rVV10 on others its exfoliation energies lay within the wide scatter of measurements for three crystals and 35% under the one measurement for a fourth, the gaps of 11 monolayers were on average a fifth narrower than tunnelling spectra give on a substrate (which itself narrows them), and the ionisation energies of three dichalcogenides were within 0.15 eV of the usual values on a substrate, so that with the narrow gaps their affinities came out 0.4 to 0.6 eV too large, while wide-gap BN's ionisation energy was 1.5 eV too small. Those tests were all without HSE06."}, "notes": ["The layer's gap and levels depend on the Hubbard U, and on the program: in our tests on three such layers, two programs' gaps differed by 0.03 to 0.5 eV.", "The layer's other figures leave out spin–orbit coupling.", "The free layer keeps the order of spins that it has within the crystal, though the crystal as a whole is antiferromagnetic, and no other was tried.", "The shortest contact between the crystal's layers is I–I.", "The layer was relaxed with about 14 Å of vacuum between its images, keeping its symmetry, and wasn't tested for distortions or unstable vibrations. Its cell is converged to about 0.3% by its stress, with any steps made between relaxations in fixed cells.", "The space group and the ground state are the bulk crystal's, as are the sizes of the errors in the later notes, though their warnings about the method hold for the layer too.", "The remaining notes are on the crystal's structure and ground state.", "In our tests on five chlorides and bromides, the gap in r²SCAN with a U was up to 1.5 eV too narrow.", "With spin–orbit coupling a gap in r²SCAN+U+rVV10 is usually too narrow, so it needn't be nearer the real one than the gap without.", "r²SCAN+U+rVV10 can choose the wrong magnetic order, or give one to a crystal that really has none."], "caution": "Some of these results are doubtful; see the notes after them.", "structure": {"free_layer": {"layer_group_in_its_standard_setting": "p-31m", "cell": {"a": 7.283, "b": 7.283, "gamma": 120.0}, "columns": ["element", "x", "y", "height_Å", "moment_within_its_sphere_μB"], "atoms": [["Mn", 0.0, 0.0, 0.0, 4.62], ["Ge", 0.3333, 0.6667, 0.0, 0.01], ["Ge", 0.6667, 0.3333, 0.0, 0.01], ["I", 0.0, 0.6748, -1.715, 0.02], ["I", 0.3252, 0.3252, -1.715, 0.02], ["I", 0.6748, 0.0, -1.715, 0.02], ["I", 0.0, 0.3252, 1.715, 0.02], ["I", 0.3252, 0.0, 1.715, 0.02], ["I", 0.6748, 0.6748, 1.715, 0.02]], "relaxed_in": "r²SCAN+U+rVV10 (U = 1.7 eV on Mn)"}, "bulk_crystal": {"cell": {"a": 7.283, "c": 6.867}, "sites": [["Mn", "1a", 0, 0, 0], ["Ge", "2c", "1/3", "2/3", 0], ["I", "6k", 0.3257, 0, 0.2493]], "relaxed_in": "r²SCAN+U+rVV10 (U = 1.7 eV on Mn)", "starting_structure": "a calculated one from the Alexandria database"}}, "values": {"exfoliation_energy_meV_per_Å2": 13.2, "exfoliation_energy_meV_per_atom": 67, "layer_band_gap_eV": 2.76, "layer_gap_is_direct": false, "layer_least_direct_gap_within_one_spin_eV": 2.99, "layer_valence_top_at": "M", "layer_conduction_bottom_at": "Γ", "layer_band_gap_hse06_eV": 3.16, "layer_band_gap_with_spin_orbit_eV": 2.68, "layer_ionisation_energy_eV": 6.05, "layer_electron_affinity_eV": 3.29, "layer_magnetic_order": "ferromagnetic", "layer_net_moment_μB_per_formula_unit": 5.0, "layer_thickness_between_outermost_nuclei_Å": 3.43, "layer_strain_when_freed_percent": 0.0, "layer_spacing_in_the_crystal_Å": 6.87, "shortest_contact_between_layers_Å": 4.18}, "ground_state": {"method": "r²SCAN+U+rVV10", "program": "dft", "energy_above_hull_meV_per_atom": 1, "magnetic_order": "antiferromagnetic"}, "notes_on_the_results": {"notes": ["The edges of the layer's gap belong to opposite spins.", "Where the edges lie is less sure than the gap, since other valleys may come close.", "In HSE06, by the DFT code, at the same positions and without spin–orbit coupling, the layer's gap is 3.16 eV. The crystal's gap in HSE06 is 3.03 eV.", "In the DFT code's r²SCAN+U+rVV10, the layer's gap is 2.68 eV with spin–orbit coupling and 2.76 eV without. The run with the coupling was started with the spins along the layer's normal.", "The remaining notes are on the crystal's structure and ground state.", "The ground state's band edges weren't searched for again with spin–orbit coupling, so its gap with that may be too wide."]}, "run_times": {"this_property": ["r²SCAN+U+rVV10 single point, 7 runs (spin-polarised): from 12 s (9 atoms, 16 k-points, cell with vacuum) to 3.4 min (18 atoms, 32 k-points) on 4 vCPUs, summing to 7.1 min.", "r²SCAN+U+rVV10 relaxation in a fixed cell, 2 runs (9 atoms, 16 k-points, spin-polarised, cell with vacuum): 24 s (4 steps) and 33 s (3 steps) on 4 vCPUs (Intel Xeon).", "r²SCAN+U+rVV10 single point with band energies, 5 runs (9 atoms, spin-polarised, cell with vacuum): from 8 s (12 k-points, bands at 16 k-points) to 26 s (16 k-points, bands at 40 k-points) on 16 vCPUs, summing to 85 s.", "HSE06 single point with band energies (9 atoms, 12 k-points, bands at 4 k-points, spin-polarised, cell with vacuum): 58 s on 32 vCPUs (Intel Xeon).", "HSE06 single point with band energies (18 atoms, 12 k-points, bands at 3 k-points, spin-polarised): 94 s on 16 vCPUs (Intel Xeon).", "PBEsol+U single point, 2 runs (spin-polarised): 8 s (9 atoms, 4 k-points, cell with vacuum) and 14 s (18 atoms, 2×2×2 k-mesh) on 4 vCPUs (Intel Xeon).", "HSE06 single point (9 atoms, 12 k-points, spin-polarised, cell with vacuum): 24 s on 32 vCPUs (Intel Xeon).", "HSE06 single point (18 atoms, 12 k-points, spin-polarised): 27 s on 16 vCPUs (AMD EPYC).", "r²SCAN+U+rVV10+SOC single point with band energies (9 atoms, 12 k-points, bands at 16 k-points, cell with vacuum): 23 s on 16 vCPUs (AMD EPYC).", "Together these used 2.3 vCPU-hours."]}}